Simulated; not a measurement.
{"formula": "HgWO4", "space_group": "C2/c", "property": "relaxed structure and formation energy", "method": {"name": "r²SCAN", "program": "our DFT code", "known_error": "On oxides and halides in our tests, it missed measured formation enthalpies by 0.07 eV per atom and volumes by 1% on average. Its competing phases and elements may have used any of our builds. Put on one zero, their energies agreed within 0.13 meV per atom in nine of ten, but about one magnetic run in fifty ended in another state."}, "notes": ["A learned potential took the relaxation's first steps, and DFT finished it. No distortion of lower symmetry was looked for, except any that an order of spins or orbitals brings, so the crystal may be unstable against one.", "The values with spin–orbit coupling rest on a further run, with no atom moved. All the others leave it out. In our tests on six compounds, our DFT code and VASP differed by 0.01 eV per atom on average in the coupling's effect on the formation energy.", "The hull is built from a list of measured and predicted phases of these elements, in the same method. Most of those were relaxed by a learned potential and then loosely by DFT, which in a few left the potential's cell as it was.", "In our tests the cohesive energies of 22 transition metals missed by 0.4 eV per atom on average, and a compound carries its elements' errors in proportion.", "A label such as O1 counts that element's sites, in the structure's order.", "The formation energy is relative to solid Hg, bcc W and O₂ molecules.", "The gap in r²SCAN is typically 20 to 30% too narrow, by our tests."], "structure": {"cell": {"a": 11.376, "b": 6.074, "c": 5.146, "beta": 112.59}, "sites": [["Hg", "4c", 0.25, 0.25, 0], ["W", "4e", 0, 0.1879, 0.25], ["O", "8f", 0.0962, 0.0918, 0.0301], ["O", "8f", 0.1152, 0.3649, 0.4734]], "relaxed_in": "r²SCAN", "before_relaxation": {"source": "a measured one from the Crystallography Open Database", "space_group": "C2/c", "cell": {"a": 11.361, "b": 6.013, "c": 5.148, "beta": 113.16}, "sites": [["Hg", "4c", 0.25, 0.25, 0], ["W", "4e", 0, 0.1879, 0.25], ["O", "8f", 0.0966, 0.0918, 0.0279], ["O", "8f", 0.116, 0.3678, 0.4745]]}}, "values": {"formation_energy_eV_per_atom": -1.705, "energy_above_hull_meV_per_atom": 0, "cohesive_energy_eV_per_atom": 5.0, "band_gap_eV": 2.72, "gap_is_direct": false, "least_direct_gap_eV": 3.03, "density_g_per_cm3": 9.07, "volume_Å3_per_atom": 13.68, "magnetic_order": "none", "formation_energy_with_spin_orbit_eV_per_atom": -1.691, "band_gap_with_spin_orbit_eV": 2.67, "least_direct_gap_with_spin_orbit_eV": 2.97, "dimensions_of_bonding": 3, "is_polar": false, "nearest_neighbours_Å": {"W–O": 1.74, "Hg–O": 2.05}, "neighbours": {"Hg": "6 O (2 at 2.05, 2 at 2.64 and 2 at 2.77 Å, the nearest two 180° apart) [2 more O at 3.16 Å]", "W": "6 O (2 at 1.74, 2 at 1.94 and 2 at 2.23 Å) [WO₆ octahedron, uneven bonds, angles 69 to 104°]", "O1": "2 W at 1.94 and 2.23 Å and 1 Hg at 2.05 Å", "O2": "1 W at 1.74 Å and 2 Hg at 2.64 and 2.77 Å"}, "shortest_distances_of_other_pairs_Å": {"W–W": 3.44, "Hg–W": 3.56, "Hg–Hg": 3.98}, "lowest_mixture_of_other_formulas": [{"formula": "WO3", "space_group": "Pbcn", "share_of_atoms": 0.667, "formation_energy_eV_per_atom": -2.313, "structure_is_from": "the Materials Project"}, {"formula": "HgO", "space_group": "Pnma", "share_of_atoms": 0.333, "formation_energy_eV_per_atom": -0.403, "structure_is_from": "the Materials Project"}], "energy_above_that_mixture_meV_per_atom": -29}, "measured": ["Measured at 295 K: a = 11.361 Å, b = 6.013 Å, c = 5.148 Å and β = 113.16° (Dahlborg et al., Acta Crystallographica C, 2000; COD 2010794). The relaxed volume is 1.5% larger. In the measured cell, the relaxed fractional coordinates put every atom within 0.02 Å of its measured place.", "Measured: density 9.212 g/cm³ (monoclinic).", "Measured: formation enthalpy -937 kJ/mol (298 K).", "Measured: formation enthalpy -937 kJ/mol, or -1.62 eV/atom (298 K).", "Measured: volume 13.47 Å³/atom (295 K, diffraction)."], "notes_on_the_results": {"notes": ["Through its 6 O, Hg shares corners with 4 Hg (Hg–O–Hg 95°) and 8 W. Through its 6 O, W shares edges with 2 W, and corners with 8 Hg.", "Another structure of this formula, one from Alexandria in space group Pbcn, lies 5 meV per atom below the crystal, which counts as a tie, and its volume is about 4% larger.", "The relaxed crystal is itself among the listed phases, one from the Materials Project, and the Materials Project or the COD lists a sample in its space group.", "No moments survive from a start with parallel spins.", "The band gap is indirect, from a point near k = (1.02, 0, −0.43) to a point near k = (0.22, 0, −0.38). The least direct gap lies at a point near k = (0.4, 0, −0.36). Here k is in the reciprocal axes of the conventional cell."]}, "run_times": {"relaxation_and_ground_state": ["Our DFT code, r²SCAN single point, 3 runs (12 atoms): from 8 s (60 k-points, spin-polarised) to 9 s (216 k-points) on 4 vCPUs, summing to 25 s.", "Our DFT code, r²SCAN relaxation (12 atoms, 60 k-points, 7 steps): 16 s on 4 vCPUs (Intel Xeon Platinum 8488C).", "Our DFT code, r²SCAN single point with band energies (12 atoms, 60 k-points, bands at 116 k-points): 9 s on 16 vCPUs (AMD EPYC).", "Our DFT code, r²SCAN single point with band energies, 2 runs (12 atoms, 60 k-points): 7 s (bands at 22 k-points) and 8 s (bands at 57 k-points) on 4 vCPUs (AMD EPYC).", "Our DFT code, r²SCAN+SOC single point with band energies (12 atoms, 48 k-points, bands at 15 k-points): 10 s on 16 vCPUs (AMD EPYC).", "Together these used 8.8 vCPU-minutes."]}}